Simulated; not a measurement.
{"formula": "DyLuCu2O2Se2", "space_group": "P4mm", "property": "relaxed structure and formation energy", "method": {"name": "r²SCAN", "program": "our DFT code", "known_error": "On compounds of trivalent lanthanides with 4f in the core in our tests, it missed measured volumes by 1.5% and five formation enthalpies by 0.1 eV per atom on average. Its competing phases and elements may have used any of our builds. Put on one zero, their energies agreed within 0.13 meV per atom in nine of ten, but about one magnetic run in fifty ended in another state."}, "notes": ["A learned potential took the relaxation's first steps, and DFT finished it. No distortion of lower symmetry was looked for, except any that an order of spins or orbitals brings, so the crystal may be unstable against one.", "The hull is built from a list of measured and predicted phases of these elements, in the same method. Most of those were relaxed by a learned potential and then loosely by DFT, which in a few left the potential's cell as it was.", "A label such as Se1 counts that element's sites, in the structure's order.", "Our list of phases has no other structure of this formula, so none was compared.", "Dy is calculated as trivalent, with its 4f electrons held in the core, so their moment and levels are left out. Its PAW file is pslibrary's, regenerated with an added f projector that was set by agreement with VASP.", "Holding 4f in the core leaves false steps in formation energy from one lanthanide to the next. In our tests against measurement, and relative to La₂O₃, the sesquioxides in plain r²SCAN are bound too weakly by 0.4 eV for each Pr, 0.25 for Nd and 0.1 for Sm, and too strongly by up to 0.1 for Tb to Er and 0.2 for Tm. Gd's and Lu's, with 4f in the valence, are 0.15 and 0.2 too weak on that scale. The steps are smaller in alloys. The energy above the hull mostly cancels these steps. A frozen 4f shell overstates the lanthanides' contraction. In our r²SCAN tests against measured cells, insulators' volumes were typically 2% too large with Pr or Nd and 1 to 2% too small with Dy to Tm, against 0.5% too large with Y, La or Lu.", "r²SCAN puts Cu's and Ag's filled d levels too high, so such a compound's gap is typically 0.6 to 1.1 eV too narrow, and can close."], "values": {"formation_energy_eV_per_atom": -2.165, "energy_above_hull_meV_per_atom": 25, "band_gap_eV": 1.62, "gap_is_direct": true, "least_direct_gap_eV": 1.62, "density_g_per_cm3": 8.48, "volume_Å3_per_atom": 16.02, "magnetic_order_without_4f_moments": "none", "dimensions_of_bonding": 3, "is_polar": true, "nearest_neighbours_Å": {"Lu–O": 2.19, "Dy–O": 2.23, "Cu–Se": 2.5}, "neighbours": {"Dy": "4 O at 2.23 Å and 4 Se at 3.17 Å [DyO₄Se₄ square antiprism; 1 more Se at 3.87 Å]", "Lu": "4 O at 2.19 Å and 4 Se at 3.18 Å [1 more Se at 3.85 Å]", "Cu": "4 Se (2 at 2.50 and 2 at 2.51 Å) and 4 Cu at 2.71 Å [CuSe₄ tetrahedron, angles 100 to 114°]", "O": "2 Lu at 2.19 Å and 2 Dy at 2.23 Å", "Se1": "4 Cu at 2.50 Å and 4 Lu at 3.18 Å", "Se2": "4 Cu at 2.51 Å and 4 Dy at 3.17 Å"}, "shortest_distances_of_other_pairs_Å": {"Dy–Lu": 3.5, "Dy–Cu": 3.78, "Lu–Cu": 3.79, "Dy–Dy": 3.83, "Lu–Lu": 3.83}, "lowest_mixture_of_other_formulas": [{"formula": "Cu3Se2", "space_group": "P-42_1m", "share_of_atoms": 0.312, "formation_energy_eV_per_atom": -0.191, "structure_is_from": "the Materials Project"}, {"formula": "Dy2O2Se", "space_group": "P-3m1", "share_of_atoms": 0.312, "formation_energy_eV_per_atom": -3.463, "structure_is_from": "the Materials Project"}, {"formula": "Lu2O2Se", "space_group": "P6_3/mmc", "share_of_atoms": 0.312, "formation_energy_eV_per_atom": -3.354, "structure_is_from": "our own calculations"}, {"formula": "Cu", "share_of_atoms": 0.062}], "energy_above_that_mixture_meV_per_atom": 25}, "structure": {"cell": {"a": 3.831, "c": 8.732}, "sites": [["Dy", "1a", 0, 0, 0], ["Lu", "1b", 0.5, 0.5, 0.2531], ["Cu", "2c", 0.5, 0, 0.6273], ["O", "2c", 0.5, 0, 0.131], ["Se", "1a", 0, 0, 0.4437], ["Se", "1b", 0.5, 0.5, 0.8124]], "relaxed_in": "r²SCAN", "before_relaxation": {"source": "a calculated one from the Open Quantum Materials Database", "space_group": "P4mm", "cell": {"a": 3.826, "c": 8.726}, "sites": [["Dy", "1a", 0, 0, 0], ["Lu", "1b", 0.5, 0.5, 0.2538], ["Cu", "2c", 0.5, 0, 0.6288], ["O", "2c", 0.5, 0, 0.1332], ["Se", "1a", 0, 0, 0.444], ["Se", "1b", 0.5, 0.5, 0.8149]]}}, "notes_on_the_results": {"notes": ["Through its 4 O and 4 Se, Dy shares faces with 4 Dy, edges with 4 Lu and 4 Cu, and corners with 4 Dy and 8 Cu. Through its 4 O and 4 Se, Lu shares faces with 4 Lu, edges with 4 Dy and 4 Cu, and corners with 4 Lu and 8 Cu. Through its 4 Se, Cu shares edges with 2 Dy, 2 Lu and 4 Cu, and corners with 4 Dy, 4 Lu and 4 Cu (Cu–Se–Cu 100°).", "The formation energy is relative to hcp Dy (taken without spin, though weak 5d moments would lower that metal by about 20 meV per atom in r²SCAN with 4f frozen), hcp Lu (ferromagnetic in r²SCAN, unlike the real metal; the moments lower that metal by about 25 meV per Lu atom), fcc Cu, O₂ molecules and trigonal Se.", "No moments survive from a start with parallel spins.", "The band gap is direct, at Γ."]}, "run_times": {"relaxation_and_ground_state": ["The learned potential PET-OMat, first guess at the structure, which DFT may not use (8 atoms): 9 s on 4 vCPUs (AMD EPYC).", "Our DFT code, r²SCAN single point, 2 runs (8 atoms): 15 s (72 k-points, spin-polarised) and 23 s (294 k-points) on 4 vCPUs (Intel Xeon).", "Our DFT code, r²SCAN relaxation (8 atoms, 72 k-points, 6 steps): 19 s on 4 vCPUs (Intel Xeon).", "Our DFT code, r²SCAN single point with band energies, 2 runs (8 atoms, 72 k-points): 12 s (bands at 3 k-points) and 18 s (bands at 63 k-points) on 4 vCPUs (Intel Xeon).", "Together these used 6.4 vCPU-minutes."]}}